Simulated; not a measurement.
{"formula": "Tl2Sb2OF10", "space_group": "P2/c", "property": "relaxed structure and formation energy", "method": {"name": "r²SCAN", "program": "our DFT code", "known_error": "On oxides and halides in our tests, it missed measured formation enthalpies by 0.07 eV per atom and volumes by 1% on average. Its competing phases and elements may have used any of our builds. Put on one zero, their energies agreed within 0.13 meV per atom in nine of ten, but about one magnetic run in fifty ended in another state."}, "notes": ["A learned potential took the relaxation's first steps, and DFT finished it. No distortion of lower symmetry was looked for, except any that an order of spins or orbitals brings, so the crystal may be unstable against one.", "The values with spin–orbit coupling rest on a further run, with no atom moved. All the others leave it out. In our tests on six compounds, our DFT code and VASP differed by 0.01 eV per atom on average in the coupling's effect on the formation energy.", "The hull is built from a list of measured and predicted phases of these elements, in the same method. Most of those were relaxed by a learned potential and then loosely by DFT, which in a few left the potential's cell as it was.", "Without spin–orbit coupling, which lowers free atoms of Tl, Pb, Bi and Po, the cohesive energy is too high.", "A label such as F1 counts that element's sites, in the structure's order.", "The formation energy is relative to hcp Tl, rhombohedral Sb, O₂ molecules and F₂ molecules.", "Our list of phases has no other structure of this formula, so none was compared.", "The gap of a halide in r²SCAN is typically 25 to 35% too narrow, by our tests."], "structure": {"cell": {"a": 7.236, "b": 5.117, "c": 13.301, "beta": 100.45}, "sites": [["Tl", "4g", 0.2611, 0.0845, 0.0954], ["Sb", "4g", 0.2133, 0.4791, 0.8373], ["O", "2e", 0, 0.3642, 0.25], ["F", "4g", 0.0784, 0.1743, 0.864], ["F", "4g", 0.1506, 0.363, 0.4568], ["F", "4g", 0.2957, 0.3287, 0.7217], ["F", "4g", 0.3618, 0.221, 0.3204], ["F", "4g", 0.4266, 0.3241, 0.9211]], "relaxed_in": "r²SCAN", "before_relaxation": {"source": "a guess, made by putting other elements into another crystal's structure, and relaxing or resizing it with learned potentials", "space_group": "P2/c", "cell": {"a": 7.278, "b": 5.18, "c": 13.453, "beta": 100.33}, "sites": [["Tl", "4g", 0.2598, 0.0943, 0.0976], ["Sb", "4g", 0.21, 0.4795, 0.8388], ["O", "2e", 0, 0.3658, 0.25], ["F", "4g", 0.0726, 0.1839, 0.8694], ["F", "4g", 0.1435, 0.3508, 0.4539], ["F", "4g", 0.2944, 0.3173, 0.7273], ["F", "4g", 0.3613, 0.2274, 0.3207], ["F", "4g", 0.4202, 0.3275, 0.9245]]}}, "values": {"formation_energy_eV_per_atom": -2.367, "energy_above_hull_meV_per_atom": 0, "cohesive_energy_eV_per_atom": 3.76, "band_gap_eV": 4.62, "gap_is_direct": false, "least_direct_gap_eV": 4.65, "density_g_per_cm3": 5.89, "volume_Å3_per_atom": 16.14, "magnetic_order": "none", "formation_energy_with_spin_orbit_eV_per_atom": -2.333, "band_gap_with_spin_orbit_eV": 4.57, "least_direct_gap_with_spin_orbit_eV": 4.6, "dimensions_of_bonding": 3, "is_polar": false, "nearest_neighbours_Å": {"Sb–F": 1.91, "Sb–O": 1.93, "Tl–F": 2.68}, "neighbours": {"Tl": "8 F at 2.68 to 3.16 Å [1 more F at 3.26 Å]", "Sb": "5 F at 1.91 Å and 1 O at 1.93 Å [SbF₅O octahedron, angles 86 to 94°]", "O": "2 Sb at 1.93 Å (131° apart)", "F1, F4 and F5": "1 Sb at 1.91 Å and 2 Tl at 2.84 to 3.16 Å", "F2 and F3": "1 Sb at 1.91 Å and 1 Tl at 2.68 to 2.96 Å (Sb–F–Tl 140 to 145°)"}, "shortest_distances_of_other_pairs_Å": {"Tl–O": 3.35, "Sb–Sb": 3.51, "Tl–Sb": 3.94}, "lowest_mixture_of_other_formulas": [{"formula": "TlSbF6", "space_group": "R-3", "share_of_atoms": 0.889, "formation_energy_eV_per_atom": -2.475, "structure_is_by_analogy": true}, {"formula": "TlSbO3", "space_group": "R-3", "share_of_atoms": 0.111, "formation_energy_eV_per_atom": -1.397, "structure_is_from": "the Materials Project"}], "energy_above_that_mixture_meV_per_atom": -12}, "notes_on_the_results": {"notes": ["Through its 8 F, Tl shares edges with 3 Tl and 1 Sb, and corners with 6 Sb. Through its 1 O and 5 F, Sb shares an edge with 1 Tl, and corners with 6 Tl and 1 Sb (Sb–O–Sb 131°).", "No moments survive from a start with parallel spins.", "The band gap is indirect, from Γ to the zone-boundary point k = (0.5, 0, 0). The least direct gap lies at the zone-boundary point k = (0.5, 0, 0). Here k is in the reciprocal axes of the conventional cell."]}, "run_times": {"relaxation_and_ground_state": ["The learned potential PET-MAD, first guess at the structure, which DFT may not use (30 atoms): 18 s on 4 vCPUs (AMD EPYC).", "Our DFT code, r²SCAN single point (30 atoms, 24 k-points, spin-polarised): 9 s on 16 vCPUs (AMD EPYC).", "Our DFT code, r²SCAN single point (30 atoms, 12 k-points): 16 s on 4 vCPUs (Intel Xeon).", "Our DFT code, r²SCAN relaxation, 2 runs (30 atoms): 24 s (80 k-points, 2 steps) and 30 s (24 k-points, 8 steps) on 16 vCPUs (Intel Xeon).", "Our DFT code, r²SCAN single point with band energies, 2 runs (30 atoms, 24 k-points): 13 s (bands at 21 k-points) and 37 s (bands at 56 k-points) on 16 vCPUs (Intel Xeon).", "Our DFT code, r²SCAN+SOC single point with band energies (30 atoms, 12 k-points, bands at 11 k-points): 25 s on 16 vCPUs (Intel Xeon).", "Together these used 39 vCPU-minutes."]}}